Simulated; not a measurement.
{"formula": "Ni5Pt7", "space_group": "P-1", "property": "band gap", "method": {"name": "HSE06, without phonons or spin–orbit coupling", "program": "dft", "known_error": "In our tests HSE06 closed several narrow gaps, of up to 0.3 eV, and an optical one of 0.75 eV. A zero can also be false where the real crystal has a lower symmetry."}, "notes": ["The remaining notes are on the crystal's structure and ground state.", "r²SCAN can give a metal moments that are too large, or that the real one lacks, and can choose the wrong order."], "values": {"band_gap_eV": 0.0}, "structure": {"cell": {"a": 4.661, "b": 5.342, "c": 7.066, "alpha": 68.31, "beta": 89.58, "gamma": 90.22}, "sites": [["Ni", "1a", 0, 0, 0], ["Ni", "2i", 0.1628, 0.0843, 0.3331], ["Ni", "2i", 0.3351, 0.6628, 0.6654], ["Pt", "1c", 0, 0.5, 0], ["Pt", "2i", 0.1694, 0.5878, 0.3357], ["Pt", "2i", 0.3271, 0.1506, 0.6571], ["Pt", "2i", 0.4968, 0.2459, 0.0064]], "relaxed_in": "r²SCAN", "starting_structure": "a calculated one from the Alexandria database"}, "ground_state": {"method": "r²SCAN", "program": "dft", "energy_above_hull_meV_per_atom": 45, "band_gap_eV": 0.0, "band_gap_with_spin_orbit_eV": 0.0, "magnetic_order": "ferromagnetic"}, "notes_on_the_results": {"notes": ["Neither spin has a gap at the Fermi level in HSE06."]}, "run_times": {"this_property": ["HSE06 single point with band energies (12 atoms, 120 k-points, bands at 13 k-points, spin-polarised): 4.1 min on 16 vCPUs (AMD EPYC).", "HSE06 single point (12 atoms, 120 k-points, spin-polarised): 3.0 min on 16 vCPUs (AMD EPYC).", "Together these used 1.9 vCPU-hours."]}}